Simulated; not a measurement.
{"material": "amorphous SiO₂/largely crystalline HfO₂ with an oxide layer of 75% Ga and 25% Nd", "family": "dipole layers between amorphous silica and largely crystalline hafnia", "design": {"dopant": "Ga", "codopant": "Nd", "share": 25}, "added_cations_1e14_per_cm2": {"Ga": 5.44, "Nd": 1.81}, "method": "Learned potentials made this structure. NEP89 quenched the two films, and PET-MAD relaxed them, and then, with every mass set to 25 u, melted the middle of the stack at 5000 K, held it at 3200 K for 4.5 ps, cooled it to 1400 K in 9 ps and then to 100 K, and relaxed it. r²SCAN in our DFT code at 500 eV (PAW, Γ point, dipole correction) then relaxed it for up to 12 steps, towards 0.12 eV/Å. Atoms tagged 0 stayed where the potentials put them, and those tagged 2 moved as one body. The undoped stacks' and crystalline oxides' values were calculated beforehand in our DFT code, with the same PAW files. A threshold shift is the vacuum step of a blank, which is the same stack with a layer of HfO₂, less this stack's. The learned potential is poor for open 4f shells, so it melted La in place of Nd, and only the DFT relaxation tells the two apart. There Nd is trivalent, with its 4f electrons held in the core, so their levels are left out of the gap.", "check_against_measurements": "This method missed its check: for six elements, differences between mean shifts were 0.32 V off, where 0.25 was allowed and predicting no change gives 0.44. That supports a large change's direction, and not its size. The other quantities are unchecked. No measured shift was compared for Ga. No measured shift was compared for Nd.", "limits": "There is no silicon channel, gate metal or fixed charge, and the layer was put at the interface by hand. The potentials have no explicit long-range electrostatics. PET-MAD's energies favour large dipoles more than r²SCAN's do, so it probably exaggerates differences between layers. The slab's free faces can set its gap. The melt's height is fixed by an assumed volume for each oxide, which the added thickness mostly repeats.", "note": "This is one small glass. Its step scatters from glass to glass by 0.6 to 1.2 V, depending on the layer, so only the mean of many is a prediction. A state's shares are as our DFT code divides it among the atoms, and another division would give other shares.", "caution": "Some of these results are doubtful; see the notes after them.", "zero_of_the_shifts": "The blank only adds HfO₂ to HfO₂, which should shift nothing, yet its vacuum step lies 0.26 ± 0.05 V from that of the stack with no layer, for an unknown cause. So the zero of these shifts is unsure by about that much, and those from the blank were mostly more negative than the measured ones. This layer's mean shift is negative from the blank and positive from the stack with no layer, so the calculation doesn't show which way it moves a threshold.", "threshold_shift_of_all_cells_V": {"mean": -0.177, "standard_error": 0.075, "cells": 128, "mean_from_the_stack_with_no_layer": 0.088}, "r2SCAN": {"vacuum_step_hafnia_less_silica_eV": -0.838, "slab_gap_eV": 3.835, "highest_filled_state_shares": {"Si": 0.0, "O": 0.95, "Hf": 0.03, "Nd": 0.0, "Ga": 0.01}, "lowest_empty_state_shares": {"Si": 0.03, "O": 0.56, "Hf": 0.23, "Nd": 0.02, "Ga": 0.16}, "threshold_shift_V": -1.184, "largest_force_left_eV_per_angstrom": 0.054, "dopants": {"Ga": {"effective_coordination_number": 4.19, "oxygen_bond_angstrom": 1.879, "share_of_its_oxygens_on_Si": 0.21, "share_of_its_oxygens_on_Hf": 0.79}, "Nd": {"effective_coordination_number": 5.11, "oxygen_bond_angstrom": 2.38, "share_of_its_oxygens_on_Si": 0.33, "share_of_its_oxygens_on_Hf": 0.67}}, "Si_O_Si_bridges": 43, "oxygens_on_one_Si": 10, "O_O_bonds": 0}, "structure_from_the_learned_potentials": {"cell_angstrom": [10.5, 10.5, 29.0], "elements": "Si O O Si O O Si O O O O O O O O O O O Si Si O Si O O O O Si Si O O Si O O Si Si O Si O Si Si O O O O Si Si O O O O O O O Si Si O O O Si Si Si O O Si O O O Si O O O Si O Hf Hf O Hf O O O Hf O O Hf O O O O O O Hf Hf Hf O O O O Hf O Hf Hf O O Hf Hf O O Hf O Hf Hf O Hf O Hf O Hf O O O O O Hf O O Hf O O O Hf O O O O O O O O O O O Hf O Hf Nd O O Ga O Ga O Nd O O O O O Ga Ga O O Ga Ga O", "tags": "11011001011100100110111101100100010001010000011110010010001101101000101011122212211221222112121122221112122112222112111122112212112121122122111211111111111111111111", "positions_angstrom": [[4.369, 8.07, 10.385], [3.405, 6.828, 9.928], [6.627, 9.704, 5.604], [9.87, 0.593, 11.523], [5.956, 5.593, 11.895], [6.718, 4.893, 7.797], [4.509, 2.993, 8.51], [5.873, 2.95, 9.384], [7.6, 8.615, 7.895], [8.394, 3.927, 16.336], [5.604, 2.627, 13.024], [5.612, 7.821, 9.398], [5.556, 5.339, 5.46], [1.045, 4.351, 6.121], [3.931, 9.629, 10.008], [8.348, 3.036, 8.461], [1.243, 9.675, 5.734], [7.728, 4.549, 10.358], [1.147, 7.549, 11.912], [0.204, 8.68, 6.511], [4.732, 8.064, 11.941], [7.373, 9.783, 12.21], [3.571, 0.788, 13.136], [1.267, 8.442, 10.536], [4.457, 6.346, 7.58], [8.475, 0.477, 12.35], [1.672, 4.337, 12.218], [7.862, 9.688, 6.68], [9.864, 2.401, 6.424], [0.617, 3.855, 13.372], [4.021, 10.445, 8.62], [7.293, 3.114, 6.012], [2.915, 6.08, 5.487], [0.837, 2.3, 9.907], [3.371, 5.82, 8.643], [4.822, 3.277, 6.931], [7.117, 3.914, 9.041], [1.267, 0.681, 9.62], [1.555, 5.878, 6.376], [7.375, 5.882, 11.186], [3.652, 4.265, 9.06], [3.831, 10.454, 5.5], [1.917, 5.953, 7.958], [3.85, 1.557, 8.71], [6.113, 4.17, 6.459], [5.097, 1.17, 13.486], [7.844, 7.109, 10.209], [8.517, 5.923, 12.345], [7.087, 9.536, 10.627], [1.891, 1.73, 6.353], [5.171, 9.845, 7.638], [6.137, 10.383, 13.126], [8.015, 0.734, 7.169], [0.844, 2.901, 6.857], [8.89, 7.206, 13.304], [9.223, 9.119, 6.002], [2.683, 10.059, 7.785], [0.941, 3.118, 8.471], [0.615, 9.617, 9.571], [7.115, 8.352, 9.457], [2.395, 0.167, 6.298], [1.362, 5.95, 11.791], [2.248, 8.321, 12.926], [8.362, 2.306, 6.99], [1.6, 3.317, 10.911], [4.749, 7.971, 5.581], [0.517, 7.113, 6.119], [4.431, 6.442, 5.966], [9.734, 9.923, 10.38], [0.293, 8.938, 8.118], [9.924, 2.033, 10.734], [5.069, 9.499, 6.039], [4.141, 6.223, 14.416], [6.44, 2.198, 19.364], [0.036, 2.208, 19.207], [3.743, 9.18, 21.72], [4.86, 7.431, 22.009], [6.225, 0.428, 23.482], [7.326, 8.072, 16.138], [3.741, 5.685, 21.721], [4.858, 0.43, 22.007], [5.582, 5.962, 17.013], [1.832, 3.006, 19.034], [7.524, 9.174, 23.11], [3.743, 2.182, 21.719], [9.466, 6.707, 17.349], [8.993, 5.677, 21.721], [6.269, 2.174, 21.523], [8.668, 0.424, 23.532], [1.51, 7.002, 18.958], [1.034, 8.978, 19.395], [2.275, 9.178, 23.114], [7.602, 5.753, 16.274], [3.419, 3.932, 23.533], [1.546, 5.163, 17.068], [5.406, 3.849, 19.916], [8.668, 3.923, 23.531], [4.857, 3.933, 22.007], [8.672, 7.426, 23.538], [7.52, 2.174, 23.108], [6.245, 9.712, 15.591], [10.258, 7.835, 12.707], [1.686, 10.211, 15.096], [2.272, 2.181, 23.109], [8.67, 8.879, 17.42], [0.976, 3.931, 23.483], [8.994, 9.174, 21.72], [3.606, 5.666, 16.392], [2.496, 7.52, 16.332], [10.112, 7.426, 22.012], [10.108, 3.926, 22.008], [1.023, 9.169, 21.53], [7.523, 5.675, 23.11], [3.089, 1.189, 16.624], [5.52, 9.236, 19.201], [3.424, 7.433, 23.54], [3.025, 9.622, 16.543], [5.131, 9.646, 17.237], [5.44, 1.138, 15.116], [5.274, 0.571, 19.852], [6.271, 9.172, 21.526], [6.231, 7.426, 23.483], [5.036, 4.59, 13.409], [2.769, 9.473, 18.566], [6.226, 3.929, 23.481], [2.272, 5.681, 23.113], [0.02, 1.864, 17.288], [1.019, 2.174, 21.525], [8.344, 2.134, 18.716], [5.612, 5.653, 19.111], [6.27, 5.676, 21.525], [4.409, 9.009, 14.908], [1.02, 5.675, 21.527], [9.806, 7.565, 19.936], [10.17, 4.354, 19.66], [3.418, 0.432, 23.532], [8.992, 2.173, 21.717], [7.547, 5.61, 18.59], [0.981, 7.425, 23.488], [0.977, 0.43, 23.482], [10.486, 0.291, 19.841], [1.832, 4.957, 19.11], [4.968, 7.421, 19.841], [10.108, 0.425, 22.008], [1.242, 2.142, 15.335], [8.945, 6.473, 14.726], [5.8, 2.438, 17.577], [2.077, 10.19, 13.315], [3.703, 5.248, 18.463], [8.697, 2.039, 16.724], [0.65, 0.451, 12.492], [8.69, 3.717, 13.82], [3.199, 4.291, 12.694], [7.412, 9.011, 18.884], [7.948, 0.107, 16.518], [7.789, 8.443, 13.087], [9.427, 1.978, 14.938], [3.978, 7.814, 13.565], [9.24, 5.972, 19.204], [0.207, 8.981, 17.514], [6.675, 4.93, 14.617], [0.862, 7.009, 17.15], [4.518, 2.272, 16.369], [3.899, 3.817, 15.542]]}, "structure_after_r2SCAN": {"cell_angstrom": [10.5, 10.5, 29.0], "elements": "Si O O Si O O Si O O O O O O O O O O O Si Si O Si O O O O Si Si O O Si O O Si Si O Si O Si Si O O O O Si Si O O O O O O O Si Si O O O Si Si Si O O Si O O O Si O O O Si O Hf Hf O Hf O O O Hf O O Hf O O O O O O Hf Hf Hf O O O O Hf O Hf Hf O O Hf Hf O O Hf O Hf Hf O Hf O Hf O Hf O O O O O Hf O O Hf O O O Hf O O O O O O O O O O O Hf O Hf Nd O O Ga O Ga O Nd O O O O O Ga Ga O O Ga Ga O", "tags": "11011001011100100110111101100100010001010000011110010010001101101000101011122212211221222112121122221112122112222112111122112212112121122122111211111111111111111111", "positions_angstrom": [[4.398, 8.072, 10.344], [3.418, 6.831, 9.926], [6.627, 9.704, 5.604], [9.865, 0.674, 11.461], [5.994, 5.708, 11.753], [6.718, 4.893, 7.797], [4.509, 2.993, 8.51], [5.873, 2.956, 9.386], [7.6, 8.615, 7.895], [8.545, 4.214, 16.116], [5.594, 2.776, 12.797], [5.626, 7.808, 9.351], [5.556, 5.339, 5.46], [1.045, 4.351, 6.121], [3.935, 9.626, 9.994], [8.348, 3.036, 8.461], [1.243, 9.675, 5.734], [7.778, 4.587, 10.314], [1.172, 7.634, 11.814], [0.204, 8.68, 6.511], [4.836, 8.134, 11.87], [7.357, 9.885, 12.075], [3.585, 0.932, 12.888], [1.314, 8.512, 10.447], [4.457, 6.346, 7.58], [8.474, 0.54, 12.263], [1.714, 4.456, 12.122], [7.862, 9.688, 6.68], [9.864, 2.401, 6.424], [0.718, 3.978, 13.324], [4.021, 10.445, 8.62], [7.293, 3.114, 6.012], [2.915, 6.08, 5.487], [0.847, 2.337, 9.901], [3.371, 5.82, 8.643], [4.822, 3.277, 6.931], [7.117, 3.914, 9.041], [1.286, 0.729, 9.595], [1.555, 5.878, 6.376], [7.426, 5.95, 11.086], [3.652, 4.265, 9.06], [3.831, 10.454, 5.5], [1.917, 5.953, 7.958], [3.85, 1.557, 8.71], [6.113, 4.17, 6.459], [5.101, 1.327, 13.274], [7.902, 7.179, 10.133], [8.587, 6.035, 12.221], [7.061, 9.631, 10.502], [1.891, 1.73, 6.353], [5.171, 9.845, 7.638], [6.128, 10.517, 12.958], [8.015, 0.734, 7.169], [0.844, 2.901, 6.857], [8.918, 7.356, 13.143], [9.223, 9.119, 6.002], [2.683, 10.059, 7.785], [0.941, 3.118, 8.471], [0.624, 9.678, 9.53], [7.107, 8.386, 9.421], [2.395, 0.167, 6.298], [1.309, 6.033, 11.689], [2.298, 8.405, 12.786], [8.362, 2.306, 6.99], [1.61, 3.366, 10.886], [4.749, 7.971, 5.581], [0.517, 7.113, 6.119], [4.431, 6.442, 5.966], [9.746, 9.983, 10.336], [0.293, 8.938, 8.118], [9.908, 2.101, 10.663], [5.069, 9.499, 6.039], [4.192, 6.381, 14.255], [6.496, 2.532, 19.058], [0.125, 2.547, 18.9], [3.804, 9.522, 21.41], [4.921, 7.774, 21.699], [6.286, 0.771, 23.172], [7.379, 8.277, 15.92], [3.802, 6.028, 21.411], [4.919, 0.773, 21.697], [5.609, 6.216, 16.773], [1.917, 3.351, 18.795], [7.585, 9.517, 22.8], [3.804, 2.525, 21.409], [9.534, 6.991, 17.1], [9.054, 6.02, 21.411], [6.33, 2.517, 21.213], [8.729, 0.767, 23.222], [1.562, 7.338, 18.7], [1.086, 9.32, 19.1], [2.336, 9.521, 22.804], [7.617, 6.008, 16.087], [3.48, 4.275, 23.223], [1.589, 5.457, 16.86], [5.459, 4.168, 19.614], [8.729, 4.266, 23.221], [4.918, 4.276, 21.697], [8.734, 7.769, 23.228], [7.581, 2.516, 22.798], [6.317, 9.934, 15.365], [10.288, 7.997, 12.582], [1.73, 10.356, 14.859], [2.333, 2.523, 22.799], [8.744, 9.125, 17.168], [1.037, 4.274, 23.173], [9.055, 9.517, 21.41], [3.614, 5.874, 16.185], [2.558, 7.775, 16.076], [10.173, 7.769, 21.702], [10.169, 4.268, 21.698], [1.084, 9.512, 21.22], [7.584, 6.018, 22.8], [3.073, 1.423, 16.356], [5.638, 9.566, 18.961], [3.485, 7.776, 23.23], [3.103, 9.859, 16.319], [5.199, 9.913, 17.004], [5.425, 1.325, 14.898], [5.344, 0.915, 19.549], [6.332, 9.515, 21.216], [6.292, 7.769, 23.173], [5.078, 4.721, 13.287], [2.829, 9.776, 18.324], [6.287, 4.272, 23.171], [2.333, 6.024, 22.803], [0.121, 2.156, 16.996], [1.08, 2.517, 21.215], [8.406, 2.428, 18.413], [5.652, 5.984, 18.848], [6.331, 6.019, 21.215], [4.46, 9.217, 14.717], [1.082, 6.017, 21.217], [9.841, 7.902, 19.631], [10.212, 4.672, 19.383], [3.479, 0.775, 23.222], [9.053, 2.516, 21.407], [7.598, 5.891, 18.33], [1.042, 7.768, 23.178], [1.038, 0.773, 23.172], [10.554, 0.636, 19.539], [1.877, 5.296, 18.909], [5.036, 7.763, 19.554], [10.169, 0.768, 21.698], [1.21, 2.162, 14.979], [9.011, 6.635, 14.563], [5.854, 2.719, 17.272], [2.145, 10.284, 13.096], [3.74, 5.577, 18.255], [8.769, 2.286, 16.479], [0.663, 0.592, 12.412], [8.827, 4.069, 13.786], [3.254, 4.485, 12.516], [7.512, 9.321, 18.639], [7.994, 0.323, 16.26], [7.776, 8.537, 12.931], [9.4, 2.135, 14.698], [4.029, 7.969, 13.461], [9.29, 6.288, 18.932], [0.271, 9.289, 17.218], [6.733, 5.111, 14.442], [0.926, 7.296, 16.894], [4.513, 2.484, 16.136], [3.959, 4.04, 15.304]]}, "notes_on_the_results": {"known_limit": "Where our DFT code holds a lanthanide's 4f shell in the core, it uses pslibrary's PAW files with an added f projector. That projector was set by agreement with VASP, so a repeat in VASP isn't wholly independent. "}, "run_times": ["melt and quench of 2 cells with the learned potential PET-MAD, 64 runs (164 atoms): 2,640 to 5,559 s each on 4 vCPUs (AMD EPYC, Intel Xeon).", "r²SCAN relaxation in our DFT code, 128 runs (164 atoms): 117 to 1,167 s each on 16 vCPUs (AMD EPYC, Intel Xeon).", "HSE06 single point in our DFT code, 4 runs (164 atoms): 481 to 775 s each on 16 vCPUs (AMD EPYC, Intel Xeon)."]}